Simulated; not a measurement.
{"material": "amorphous Hf₅₀Mg₅₀ oxide", "nominal_atomic_percent": {"Hf": 20.0, "Mg": 20.0, "O": 60.0}, "how_its_cells_were_made": "The learned potential PET-MAD-S 1.6 cooled 6 melts of about 100 atoms (starting temperature 3900 to 4300 K) at 87 to 270 K/ps, with its pressure corrected to DFT's, to 45% of their starting temperature, and then to 300 K in a few ps. VASP, in r²SCAN+rVV10 without spin, then relaxed each glass's atoms and volume at 0 K. Springs kept the hot anions from pairing. So fast a quench leaves more disorder than a real glass has, and the composition may really crystallise or unmix.", "cell": "Number 6 of 6. One cell's values scatter about the glass's.", "atoms_in_the_cell": {"Hf": 20, "Mg": 20, "O": 60}, "structure": {"method": "A learned potential's quench, last relaxed in r²SCAN+rVV10 by our DFT code.", "cubic_cell_side_angstrom": 10.679, "positions_angstrom": {"Hf": [[0.32, 0.34, 5.68], [9.8, 5.72, 1.98], [3.9, 7.07, 3.64], [7.3, 0.35, 1.03], [2.03, 10.55, 2.88], [6.55, 1.58, 8.93], [1.74, 7.83, 0.62], [5.96, 6.23, 9.14], [6.89, 6.93, 1.62], [9.45, 6.65, 9.27], [3.49, 4.17, 4.76], [0.61, 5.43, 5.59], [2.35, 1.22, 8.63], [7.85, 4.02, 6.92], [0.18, 3.13, 3.19], [4.61, 9.17, 1.11], [8.16, 1.73, 3.98], [10.56, 3.25, 8.43], [4.08, 5.14, 0.88], [0.1, 0.6, 0.39]], "Mg": [[9.31, 8.59, 6.46], [1.64, 3.13, 0.37], [3.64, 10.22, 5.87], [5.05, 1.13, 3.51], [3.47, 6.94, 6.67], [7.07, 10.31, 6.05], [9.45, 0.52, 8.31], [4.18, 1.49, 0.37], [5.36, 2.33, 5.93], [1.94, 5.51, 9.06], [1.25, 8.16, 4.99], [9.98, 8.95, 2.45], [4.65, 9.39, 8.71], [7.23, 3.52, 1.54], [4.1, 3.59, 8.31], [7.41, 9.2, 9.06], [1.29, 9.04, 8.36], [6.12, 6.95, 5.8], [7.21, 8.81, 3.79], [8.54, 6.38, 4.53]], "O": [[8.61, 2.39, 8.24], [7.85, 10.54, 4.13], [2.97, 8.61, 2.45], [0.7, 7.62, 9.59], [4.76, 2.91, 4.09], [0.7, 1.6, 7.32], [0.7, 9.22, 6.55], [0.43, 9.66, 3.92], [5.94, 7.31, 3.7], [3.39, 8.39, 5.26], [7.77, 5.57, 8.51], [6.67, 1.63, 2.5], [1.83, 6.02, 7.17], [7.35, 2.56, 5.56], [5.3, 0.41, 5.34], [1.07, 1.55, 2.14], [10.16, 7.07, 5.53], [5.49, 10.59, 10.55], [7.75, 5.26, 2.35], [1.5, 3.72, 4.63], [7.48, 8.36, 5.7], [6.3, 10.41, 7.94], [6.1, 5.29, 0.39], [8.94, 8.3, 8.35], [6.36, 7.89, 10.18], [3.6, 3.27, 0.8], [4.76, 7.16, 1.52], [9.13, 10.61, 6.5], [2.35, 5.95, 0.31], [1.98, 6.39, 4.44], [10.12, 1.75, 4.53], [9.99, 5.02, 3.88], [5.15, 7.48, 7.7], [3.74, 5.19, 2.86], [0.43, 10.55, 9.22], [8.55, 7.61, 2.9], [4.16, 5.3, 9.23], [0.34, 7.26, 1.95], [9.91, 4.26, 6.74], [3.96, 0.28, 2.11], [6.57, 9.24, 1.86], [4.45, 5.87, 5.39], [9.19, 10.58, 1.52], [3.67, 3.2, 6.5], [1.99, 3.35, 8.92], [6.11, 3.26, 7.8], [2.23, 1.11, 10.57], [3.03, 10.15, 7.81], [0.98, 9.68, 1.27], [8.96, 2.85, 2.45], [3.36, 8.75, 10.26], [10.64, 5.06, 9.26], [0.46, 4.3, 1.55], [6.72, 2.24, 0.09], [4.35, 1.72, 8.98], [8.73, 6.69, 0.39], [7.36, 5.45, 5.73], [2.29, 0.51, 4.77], [8.13, 0.21, 9.79], [10.49, 2.39, 10.26]]}}, "density": {"method": "The volume that VASP's r²SCAN+rVV10 gave after the learned potential's quench.", "known_error": "It was 4% from the measured density (root mean square) in 45 oxide glasses and dense films.", "g_per_cm3": 6.84}, "thermal_conductivity": {"method": "Calculated by the harmonic theory of Allen and Feldman, in r²SCAN+rVV10 without spin, by our plane-wave PAW DFT code. That relaxed the cell's atoms again at its volume, to 0.003 eV/Å, and found its force constants by perturbation theory, at 500 eV and Γ. They were interpolated to 4×4×4 wavevectors, with the long-ranged forces of the Born charges. A mode's diffusivity sums its couplings to the others by the heat flux, and we gave that sum's delta function a Gaussian's standard deviation of 1.2 meV, which is four spacings of the lower half of the modes. The modes have Bose–Einstein statistics, and the structure is frozen at every temperature. Anharmonicity, the long free paths of sound waves, any electrons' heat and a film's interfaces are left out.", "known_error": "It usually reads low, and it failed its check on films. For about 55 bulk oxide glasses at room temperature, it gave a median 0.8 of the measured value, and 0.65 to 1.1 for eight in ten. About a quarter of those were measured as diffusivities, which we multiplied by our own heat capacities. For 19 oxide and nitride films the median was 0.8 too, but that range was 0.5 to 1.6, and it predicted the changes between one laboratory's films no better than assuming none. In–Zn and In–Ga–Zn oxides read 0.45 to 0.75, and no oxide of Hf or Zr could be checked. Other temperatures are nearly unchecked, and the cold values can be much lower still, as Si₃N₄'s was at 100 K.", "at_300_k_w_per_m_k": 0.869, "along_x_y_and_z_at_300_k_w_per_m_k": [0.903, 0.878, 0.827], "by_temperature_w_per_m_k": {"100 K": 0.397, "150 K": 0.574, "200 K": 0.707, "250 K": 0.802, "300 K": 0.869, "400 K": 0.952, "500 K": 0.997, "600 K": 1.02}}, "dielectric_response": {"method": "Perturbation theory in r²SCAN+rVV10 by our DFT code, on a shifted 2×2×2 mesh, with the ions' part from the harmonic modes at Γ. One soft mode can dominate that part in a cell.", "known_error": "These weren't themselves checked against measurements. In 356 oxide cells both constants were a median 2% above those of a method in VASP, whose static constant erred by about 25% against measured oxides. That one was 1.6 to 1.8 times too high for five of nine films with much La or Zr, and only 0.4 to 0.6 of the four highest measured constants, those of Nb₂O₅, SrTa₂O₆, LaLuO₃ and a bismuth borate.", "electronic_dielectric_constant": 3.68, "static_dielectric_constant": 15.1, "mean_born_charges_e": {"Hf": 4.65, "Mg": 2.1, "O": -2.25}}, "notes_on_the_results": {"remarks": ["2 of the 6 melts showed Bragg peaks at first, and ended amorphous only when cooled again, faster."]}, "run_times": ["r²SCAN+rVV10 relaxation, perturbation theory with a field and Allen–Feldman sums in our DFT code (100 atoms): 622 s on 16 vCPUs (AMD EPYC)."]}